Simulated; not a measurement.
{"step": "SiClN(CH3)2* → N(CH3)2* + SiCl*", "face": "tetragonal WSi₂(112)", "about": "Part of a network of reactions for the thermal atomic layer deposition of WSi2 on itself. The slab was cut from the crystal at rev-vdW-DF2's lattice (a = 3.226, c = 7.858 Å), and is 8.4 Å thick, with its lowest 57% of atoms held and Si outermost. In rev-vdW-DF2 it had the lowest surface energy of 19 endings of 9 low-index faces that aren't polar, each in its smallest cell, at chemical potentials midway between those of the film's equilibria with its two neighbouring solids. In rev-vdW-DF2's tests of this slab with Cl, CO and an adatom, a finer k-mesh than the energies' moved an energy of adsorption by up to 0.005 eV (0.3%), a wider cell (where the site was the same) by 0.04 eV (2.4%), and more held layers by 0.09 eV (5.5%), where the percentages are of those energies' mean size. Its outer atoms shift off their symmetric places, in patterns that lie within 0.02 eV a cell of one another. The film is taken to be this form of the crystal, though it may grow in another, or be amorphous.", "method": "Plane-wave PAW DFT in our DFT code. rev-vdW-DF2 made the structures and vibrations, from starts that learned potentials proposed, and r²SCAN+rVV10, optB88-vdW and RPBE are single points on those structures. optB88-vdW is close kin to rev-vdW-DF2, so their agreement shows little, and RPBE has no dispersion, so it binds large fragments too weakly. A star marks what is adsorbed. Each fragment is alone in its cell on a clean face, where a film that grows is crowded and rough. Energies are electronic, with no zero-point energy unless they say so. The slab is W24Si60, with its lowest 48 atoms held, in a cell of 1.24 nm² by 25 Å, with a dipole correction. Its k-mesh is 2×2 shifted for structures and 3×3 for energies, which are extrapolated from a Gaussian smearing of 0.2 eV. Each energy had a search for lower electronic states. rev-vdW-DF2's also tested for a magnet, and the other methods have spin only where it found one. Wavenumbers are with the slab held still, so by the reduced mass the stretch of a bond to one of its atoms is too low, by up to about half where that atom is much the lighter. Reactants and products are each at their lowest found, and apart, from runs that aren't among those timed here. Atoms count as bonded within 1.22 times the sum of their covalent radii plus 0.1 Å, and hollows of different stacking aren't told apart.", "search": "The learned potential PET-MAD began 18 scans and 40 guesses with the bonds half made, and refined the lowest, which it also tried at 24 other places. Another learned potential climbed from 32 copies of the lowest tops. DFT tried 2 of the lowest paths, and a lower one may exist. Moves between sites and conformers are taken to be faster than the step. One calculator jumped between all these structures, which is the likely cause of any warning on its trajectory's energy.", "known_errors": ["Against 15 barriers of small molecules on Ru, Rh, Ir and NiAl, derived from measurements (three are those of functionals that match molecular beams, one of them RPBE), the mean absolute error was 0.41 eV (46% of the mean size) in rev-vdW-DF2, 0.50 (55%) in r²SCAN+rVV10, 0.35 (39%) in optB88-vdW and 0.16 (18%) in RPBE. On average rev-vdW-DF2 put the 7 from the gas 0.56 eV (77%) too low, the 5 splittings on the surface 0.29 eV (31%) too low and the 3 recombinations 0.28 eV (22%) too high. In rev-vdW-DF2, 29 differences between them of over 0.2 eV (0.87 on average) were 58% off, and 86% had the right sign. So rev-vdW-DF2 missed our pass mark (0.2 eV and 25%, with differences under 50% off and 85% right in sign). RPBE met it. Trends between faces are barely tested. No measured case had a halogen, a precursor or a large ligand, or was on Mo or a silicide.", "A random 162 steps were searched again on PET-MAD alone, about three times as hard and from another seed. In rev-vdW-DF2 its top was over 0.1 eV lower (about 14% of a typical barrier) in 24, and that much higher in 11. Only 10 of the lower ones were converged saddles that lead to the products, and those were at most 0.5 eV lower.", "As a test of the program alone, VASP made r²SCAN+rVV10 single points on the same structures for 1099 steps of smaller fragments without spin. Its barriers differed from our DFT code's by a mean 0.004 eV (0.6% of their mean size), and by at most 0.03."], "outcome": "The top is a saddle that was converged on DFT's forces, with a negative curvature along its mode. DFT relaxations from its two sides gave the structures before and after it. Those could stop at 0.05 eV/Å, so either may be a shelf and no true minimum.", "top_above_the_reactants_eV": {"rev-vdW-DF2": 0.1, "r²SCAN+rVV10": 0.12, "optB88-vdW": 0.16, "RPBE": 0.05, "range": "0.11 eV, 102% of their mean size (0.06 eV without RPBE)"}, "reaction_energy_eV": {"rev-vdW-DF2": 0.01, "r²SCAN+rVV10": 0.01, "optB88-vdW": -0.04, "RPBE": -0.3, "range": "0.31 eV, of values near zero (0.05 eV without RPBE)", "signs": "too near zero to tell"}, "rates": {"about": "By transition-state theory, at kT/h over the highest in free energy of the top and the two sides, with no tunnelling, diffusion or count of equivalent paths. Where two fragments meet, a constant is per site, and is to be multiplied by both coverages. The adsorbate's atoms vibrate harmonically on a rigid slab, with imaginary modes and those under 50 cm⁻¹ raised to that, which understates the entropy of what is loosely bound.", "°C": [200, 300, 400], "forward": {"rev-vdW-DF2_zero_point_change_to_the_top_eV": -0.04, "rev-vdW-DF2_prefactor_over_the_top_at_300_°C_per_s": "7.7e+12", "log10_rate_constant_per_s": {"rev-vdW-DF2": [12.2, 12.4, 12.5], "r²SCAN+rVV10": [12.0, 12.2, 12.3], "optB88-vdW": [11.6, 11.9, 12.1], "RPBE": [12.8, 12.9, 12.9], "range": [1.2, 1.0, 0.8], "range_without_RPBE": [0.6, 0.5, 0.4]}}, "backward": {"rev-vdW-DF2_zero_point_change_to_the_top_eV": 0.0, "rev-vdW-DF2_prefactor_over_the_top_at_300_°C_per_s": "2.8e+11", "log10_rate_constant_per_s": {"rev-vdW-DF2": [10.5, 10.6, 10.8], "r²SCAN+rVV10": [10.3, 10.5, 10.6], "optB88-vdW": [9.4, 9.7, 10.0], "RPBE": [7.7, 8.4, 8.8], "range": [2.8, 2.2, 2.0], "range_without_RPBE": [1.1, 0.9, 0.8]}}}, "in_rev-vdW-DF2": {"apart": {"SiClN(CH3)2*": "N to 1 Si; Si to 2 Si and 1 W", "N(CH3)2*": "N to 1 Si", "SiCl*": "Si to 2 Si and 1 W"}, "along_the_path": {"before": {"eV_against_the_top_on_the_structures_mesh": -0.09, "parting_N5–Si10_Å": 2.01, "bonded": "N to 1 Si; Si to 4 Si and 1 W"}, "top": {"eV_against_the_top_on_the_structures_mesh": 0.0, "parting_N5–Si10_Å": 2.51, "bonded": "N to 1 Si; Si to 4 Si and 1 W"}, "after": {"eV_against_the_top_on_the_structures_mesh": -0.11, "parting_N5–Si10_Å": 3.32, "bonded": "N to 1 Si; Si to 4 Si and 2 W"}}, "at_the_top": {"bonds_to_the_slab_Å": {"N5–Si(s)": [1.78], "Si10–Si(s)": [2.46, 2.54, 2.56, 2.59], "Si10–W(s)": [2.64]}, "own_bonds_Å": {"C1–N5": 1.47, "N5–C6": 1.46, "Si10–Cl11": 2.12}, "bader_charge_e": -0.76, "bader_charges_e": {"C1": 0.31, "N5": -1.4, "C6": 0.32, "Si10": 0.64, "Cl11": -0.73}, "work_function_eV": {"clean": 4.63, "with_it": 4.27}, "d_band_centre_of_the_bonded_atoms_when_clean_eV": -0.31, "largest_move_of_a_slab_atom_Å": 0.71, "wavenumbers_cm-1": "44i 68 100 119 145 159 161 200 225 255 280 294 336 474 538 920 1034 1069 1119 1133 1229 1383 1407 1420 1431 1435 1451 2894 2902 2961 2970 3004 3011", "structure_Å": "C1 0.00 0.00 2.60; H2 -0.93 0.51 2.92; H3 0.59 0.71 2.00; H4 0.58 -0.29 3.49; N5 -0.31 -1.19 1.80; C6 -0.98 -2.22 2.59; H7 -1.95 -1.87 2.97; H8 -0.34 -2.48 3.45; H9 -1.15 -3.12 1.98; Si10 1.74 -1.82 0.50; Cl11 2.61 -2.10 2.41; Si(s) -0.64 -0.98 0.06; Si(s) 2.14 -2.23 -1.89; W(s) 1.32 0.19 -1.16; Si(s) 0.47 -3.79 -0.46; Si(s) 3.78 -0.57 -0.49"}}, "run_times": ["a search for a fragment's poses with the learned potential PET-MAD (95 atoms): 1,053 s on 16 vCPUs (Intel Xeon).", "a search for a step's saddles with the learned potential PET-MAD (95 atoms): 479 s on 16 vCPUs (Intel Xeon).", "rev-vdW-DF2 search for a saddle and its ends in our DFT code, with the learned potential PET-MAD choosing the steps (95 atoms): 1,359 s on 16 vCPUs (Intel Xeon).", "rev-vdW-DF2 relaxation of a slab in our DFT code (84 atoms): 26 s on 16 vCPUs (AMD EPYC).", "rev-vdW-DF2 single point on a slab in our DFT code, with a search for lower electronic states, 3 runs (84 to 95 atoms): 16 to 582 s each on 16 vCPUs (AMD EPYC, Intel Xeon).", "r²SCAN+rVV10 single point on a slab in our DFT code, with a search for lower electronic states, 2 runs (84 to 95 atoms): 82 to 127 s each on 16 vCPUs (AMD EPYC).", "optB88-vdW single point on a slab in our DFT code, with a search for lower electronic states, 2 runs (84 to 95 atoms): 29 to 62 s each on 16 vCPUs (AMD EPYC, Intel Xeon).", "RPBE single point on a slab in our DFT code, with a search for lower electronic states, 2 runs (84 to 95 atoms): 19 to 29 s each on 16 vCPUs (AMD EPYC).", "searches for saddles and their ends with a learned potential, and not DFT (95 atoms): 28 s on one shared H100.", "rev-vdW-DF2 force constants of an adsorbate by finite differences in our DFT code, 2 runs (95 atoms): 418 to 743 s each on 16 vCPUs (AMD EPYC, Intel Xeon)."]}